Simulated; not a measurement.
{"material": "amorphous Y₁O₀.₉₁N₀.₃₉ on 4H-SiC", "family": "amorphous insulators on GaN and silicon carbide", "design": {"channel": "4H-SiC", "host": "Y", "guest": null, "share": 0.5, "nitrogen": 0.3}, "what": "one cell of amorphous Y₁O₀.₉₁N₀.₃₉", "formula": "Y43N17O39", "method": "Quenched from the melt with the learned potential PET-MAD, which also gave the vibrations, and relaxed with its cell in r²SCAN (our DFT code). The gap with vibrations is from one snapshot, so its difference from the gap at rest is noisy. A gap is at Γ. It passes over one filled level for every 20 anions, and up to as many empty ones that are spread over fewer than ten atoms. The optical permittivity is from r²SCAN in VASP.", "check_against_measurements": {"summary": "Barriers for holes were compared with 18 photoemission values from three groups, mostly of simple oxides on GaN. A change of insulator within one group's values was 0.63 eV off, against 1.03 eV for predicting no change, but among the metal oxides alone it was hardly better than predicting no change. Barriers for electrons failed the same check (1.6 eV off, no better than no change), and oxynitrides, the interface's own dipole and the other properties are unchecked.", "properties": {"barrier for holes": {"bar": "missed, with an error in a change of 0.63 eV, where 0.5 was allowed and predicting no change gives 1.03", "least_change_taken_as_resolved": "0.65 eV"}}, "failed": {"barrier for electrons": "an error in a change of 1.63 eV, against a bar of 0.50 and 1.60 for predicting no change"}}, "known_limit": "Against 12 measured cases on GaN and SiC, ten of this method's conduction edges were within about 0.8 eV, as often high as low. MgO's was about 3 eV too low, and that of an oxide of Al and Ti 1.5 eV too high. So a change in the barrier for electrons between insulators was no better than predicting none.", "caveats": ["By our own rule, a cell is partly crystallised if its cations' strongest Bragg peak is over half a perfect crystal's. Glassy ones have 0.15 to 0.4 of it, and some lie between.", "The hybrid's gaps of these glasses can miss those of real films by about 2 eV either way. Silica's is 9.9 eV against a measured 8.9 (Afanas'ev and Stesmans, 2000), and MgO's barriers on GaN are 2.3 eV for holes and 0.1 for electrons, against a measured 1.2 and 2.8 (Supardan and colleagues, 2019)."], "quench_ps": 13.8, "partly_crystallised": false, "density_g_cm3": 4.645, "optical_permittivity_zz": 4.466, "gap_ev": {"r2scan": 2.255, "hse06": 2.942, "dielectric_dependent_pbe0": 3.479, "dielectric_dependent_pbe0_with_vibrations": 3.193}, "cations": {"Y": {"anions_around": 5.419, "median_bond_angstrom": 2.297}}, "largest_force_left_ev_angstrom": 0.055, "structure_from_learned_potential": {"lattice_angstrom": [[11.904, 0.0, 0.0], [0.0, 11.904, 0.0], [0.0, 0.0, 11.904]], "sites_fractional": [["Y", 0.7489, 0.4872, 0.5361], ["Y", 0.056, 0.39, 0.0988], ["O", 0.688, 0.8893, 0.6591], ["Y", 0.285, 0.8116, 0.9155], ["Y", 0.6283, 0.461, 0.0351], ["O", 0.2039, 0.7001, 0.0462], ["Y", 0.9976, 0.0531, 0.0686], ["Y", 0.1576, 0.5474, 0.9049], ["O", 0.9884, 0.2036, 0.4433], ["O", 0.5556, 0.8286, 0.3856], ["Y", 0.6586, 0.9657, 0.4797], ["N", 0.0313, 0.456, 0.7882], ["Y", 0.0711, 0.2744, 0.8355], ["Y", 0.1554, 0.1955, 0.5388], ["N", 0.6931, 0.1583, 0.0808], ["O", 0.6692, 0.369, 0.1902], ["O", 0.1241, 0.0129, 0.5078], ["Y", 0.8273, 0.2612, 0.1883], ["O", 0.6644, 0.1451, 0.8118], ["N", 0.5321, 0.6884, 0.6799], ["Y", 0.0051, 0.5385, 0.63], ["Y", 0.4949, 0.6811, 0.4866], ["Y", 0.2317, 0.6595, 0.3727], ["N", 0.951, 0.2465, 0.0383], ["O", 0.8196, 0.057, 0.5428], ["N", 0.6828, 0.3194, 0.5833], ["N", 0.287, 0.9251, 0.7315], ["O", 0.563, 0.9076, 0.8835], ["Y", 0.7257, 0.016, 0.2122], ["O", 0.4852, 0.3286, 0.3575], ["Y", 0.5001, 0.8785, 0.7172], ["N", 0.3255, 0.2433, 0.1674], ["Y", 0.5213, 0.2181, 0.4972], ["O", 0.1033, 0.7565, 0.2965], ["Y", 0.4581, 0.9095, 0.2287], ["Y", 0.2466, 0.1447, 0.3017], ["Y", 0.3215, 0.3996, 0.2889], ["Y", 0.8619, 0.2419, 0.5825], ["O", 0.8294, 0.5822, 0.6791], ["Y", 0.5698, 0.0719, 0.9612], ["O", 0.1315, 0.0707, 0.9309], ["N", 0.6026, 0.6239, 0.1403], ["Y", 0.3652, 0.3514, 0.9946], ["Y", 0.7169, 0.7174, 0.7184], ["Y", 0.945, 0.0247, 0.4113], ["Y", 0.4276, 0.5889, 0.8148], ["O", 0.4093, 0.1726, 0.9107], ["O", 0.4603, 0.2669, 0.6664], ["O", 0.3281, 0.1486, 0.4885], ["O", 0.9357, 0.3963, 0.2382], ["O", 0.4011, 0.5594, 0.3654], ["N", 0.189, 0.1867, 0.7167], ["N", 0.9238, 0.171, 0.7515], ["N", 0.6572, 0.6031, 0.4148], ["O", 0.327, 0.7731, 0.5053], ["O", 0.8954, 0.0883, 0.2398], ["Y", 0.1921, 0.8738, 0.1885], ["Y", 0.1065, 0.018, 0.758], ["O", 0.4902, 0.0116, 0.5851], ["O", 0.7883, 0.8984, 0.3558], ["Y", 0.2894, 0.096, 0.0396], ["O", 0.4731, 0.0615, 0.1208], ["N", 0.9218, 0.4214, 0.5207], ["N", 0.606, 0.0962, 0.3445], ["Y", 0.2078, 0.7559, 0.6441], ["Y", 0.5357, 0.2152, 0.2081], ["Y", 0.0432, 0.6774, 0.1382], ["O", 0.1345, 0.626, 0.5309], ["O", 0.3287, 0.523, 0.9635], ["Y", 0.3874, 0.6264, 0.1086], ["O", 0.1837, 0.3547, 0.9644], ["O", 0.3124, 0.9725, 0.3207], ["O", 0.6342, 0.8691, 0.1511], ["O", 0.9651, 0.8902, 0.7541], ["N", 0.7667, 0.6991, 0.8994], ["O", 0.1959, 0.3066, 0.3889], ["O", 0.5152, 0.4275, 0.8852], ["Y", 0.3194, 0.9652, 0.5038], ["Y", 0.6189, 0.763, 0.0005], ["O", 0.3439, 0.7567, 0.2344], ["N", 0.9961, 0.546, 0.0159], ["Y", 0.0346, 0.3961, 0.38], ["N", 0.0118, 0.8539, 0.0764], ["Y", 0.8105, 0.2052, 0.9217], ["O", 0.4442, 0.716, 0.9503], ["Y", 0.3623, 0.1347, 0.7319], ["Y", 0.872, 0.5219, 0.8766], ["Y", 0.5715, 0.4902, 0.2931], ["Y", 0.9093, 0.8323, 0.9249], ["N", 0.2547, 0.6645, 0.7883], ["O", 0.747, 0.3872, 0.9018], ["O", 0.1657, 0.508, 0.2576], ["O", 0.3184, 0.9184, 0.0596], ["Y", 0.6912, 0.7435, 0.2904], ["O", 0.8462, 0.0034, 0.9331], ["O", 0.149, 0.0577, 0.176], ["Y", 0.6078, 0.3134, 0.7577], ["Y", 0.8149, 0.0126, 0.7357], ["O", 0.4485, 0.4437, 0.1396]]}, "structure_after_r2scan": {"lattice_angstrom": [[11.742, 0.109, -0.046], [0.109, 12.122, -0.116], [-0.046, -0.116, 11.77]], "sites_fractional": [["Y", 0.7516, 0.4872, 0.5359], ["Y", 0.0495, 0.3943, 0.103], ["O", 0.6893, 0.89, 0.6587], ["Y", 0.2712, 0.8078, 0.9173], ["Y", 0.6284, 0.4578, 0.0376], ["O", 0.2043, 0.6914, 0.0472], ["Y", 0.0017, 0.0552, 0.0659], ["Y", 0.1548, 0.5441, 0.9075], ["O", 0.987, 0.1993, 0.4411], ["O", 0.5534, 0.8298, 0.3865], ["Y", 0.6554, 0.9664, 0.4834], ["N", 0.0282, 0.4519, 0.792], ["Y", 0.073, 0.2734, 0.8373], ["Y", 0.1555, 0.1958, 0.5379], ["N", 0.6944, 0.1589, 0.0845], ["O", 0.6707, 0.3679, 0.193], ["O", 0.1227, 0.0126, 0.5184], ["Y", 0.8296, 0.2546, 0.1992], ["O", 0.6652, 0.1455, 0.8111], ["N", 0.5299, 0.6896, 0.6803], ["Y", 0.009, 0.5374, 0.635], ["Y", 0.4919, 0.6844, 0.485], ["Y", 0.2267, 0.6598, 0.3704], ["N", 0.9513, 0.245, 0.0458], ["O", 0.8168, 0.0604, 0.5451], ["N", 0.6845, 0.3243, 0.5829], ["N", 0.2832, 0.9179, 0.735], ["O", 0.5664, 0.9051, 0.8867], ["Y", 0.726, 0.013, 0.2127], ["O", 0.4864, 0.3323, 0.3573], ["Y", 0.4925, 0.874, 0.7232], ["N", 0.3304, 0.243, 0.1641], ["Y", 0.5284, 0.2262, 0.4948], ["O", 0.098, 0.7624, 0.2945], ["Y", 0.4572, 0.9039, 0.2227], ["Y", 0.2553, 0.1465, 0.2999], ["Y", 0.3213, 0.4001, 0.2863], ["Y", 0.8635, 0.2429, 0.5832], ["O", 0.8307, 0.5826, 0.678], ["Y", 0.5762, 0.0697, 0.9599], ["O", 0.134, 0.0764, 0.9295], ["N", 0.6015, 0.6221, 0.1389], ["Y", 0.3651, 0.3494, 0.9912], ["Y", 0.7173, 0.7209, 0.7127], ["Y", 0.9449, 0.023, 0.4146], ["Y", 0.4216, 0.588, 0.81], ["O", 0.4137, 0.1701, 0.9096], ["O", 0.4624, 0.2682, 0.6662], ["O", 0.3284, 0.1445, 0.4896], ["O", 0.9304, 0.3941, 0.2446], ["O", 0.3987, 0.5602, 0.3658], ["N", 0.1936, 0.1883, 0.7165], ["N", 0.924, 0.1723, 0.7535], ["N", 0.6585, 0.6054, 0.4166], ["O", 0.319, 0.7732, 0.5043], ["O", 0.8971, 0.0796, 0.2392], ["Y", 0.1921, 0.877, 0.1917], ["Y", 0.1095, 0.0213, 0.7528], ["O", 0.4843, 0.0059, 0.5939], ["O", 0.7877, 0.8985, 0.3584], ["Y", 0.2943, 0.0923, 0.0371], ["O", 0.478, 0.0564, 0.1216], ["N", 0.927, 0.4186, 0.5263], ["N", 0.61, 0.1014, 0.3494], ["Y", 0.196, 0.7594, 0.6425], ["Y", 0.5389, 0.2142, 0.2071], ["Y", 0.0407, 0.6853, 0.1323], ["O", 0.1284, 0.6254, 0.526], ["O", 0.3302, 0.5199, 0.9573], ["Y", 0.3865, 0.6251, 0.105], ["O", 0.1815, 0.3579, 0.9696], ["O", 0.3141, 0.9721, 0.3201], ["O", 0.6397, 0.8637, 0.1518], ["O", 0.9705, 0.8928, 0.7482], ["N", 0.7703, 0.7047, 0.8943], ["O", 0.1978, 0.3054, 0.3863], ["O", 0.5163, 0.4285, 0.8819], ["Y", 0.3164, 0.963, 0.5046], ["Y", 0.6188, 0.7595, 0.9981], ["O", 0.3432, 0.7556, 0.234], ["N", 0.9904, 0.5475, 0.0199], ["Y", 0.0383, 0.402, 0.3816], ["N", 0.024, 0.8577, 0.0621], ["Y", 0.8123, 0.2085, 0.925], ["O", 0.4393, 0.7151, 0.945], ["Y", 0.3708, 0.1348, 0.7256], ["Y", 0.8678, 0.5242, 0.8766], ["Y", 0.5711, 0.4918, 0.2937], ["Y", 0.9099, 0.8387, 0.9158], ["N", 0.2414, 0.6622, 0.7849], ["O", 0.7492, 0.3872, 0.9031], ["O", 0.1609, 0.507, 0.2589], ["O", 0.3193, 0.9139, 0.0608], ["Y", 0.6921, 0.7433, 0.2932], ["O", 0.8465, 0.0067, 0.9323], ["O", 0.1539, 0.0591, 0.1755], ["Y", 0.6107, 0.3146, 0.7597], ["Y", 0.8131, 0.0182, 0.7347], ["O", 0.4461, 0.4446, 0.1385]]}, "run_times": ["r²SCAN and HSE06 on the channel's crystal in our DFT code (8 atoms): 8 s on 16 vCPUs (Intel Xeon).", "melt, quench and vibrations of the glass with PET-MAD, 6 runs (99 atoms): 997 to 1,136 s each on 4 vCPUs (Intel Xeon).", "r²SCAN relaxation of the glass in our DFT code, 6 runs (99 atoms): 90 to 743 s each on 16 vCPUs (AMD EPYC).", "levels of the glass in our DFT code, once with HSE06 and twice with dielectric-dependent PBE0, 6 runs (99 atoms): 201 to 365 s each on 16 vCPUs (AMD EPYC).", "melt and quench of the insulator on the channel with PET-MAD, 10 runs (273 atoms): 722 to 1,572 s each on 16 vCPUs (AMD EPYC, Intel Xeon).", "r²SCAN relaxation of the stack in our DFT code, 10 runs (369 atoms): 223 to 718 s each on 16 vCPUs (AMD EPYC, Intel Xeon)."]}